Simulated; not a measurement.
{"material": "TiN(001) on NbB(111) (CrB structure)", "family": "metal films on borides", "design": {"metal": "TiN(001)", "substrate": "NbB(111)"}, "interface": "TiN(001) on NbB(111) (CrB structure)", "metal_structure": "rock salt", "model": "A clean film on a clean face, at 0 K. It is strained to a common cell with at least six of its atoms to a layer, and never to a smaller one or a multiple of that, even where the two lattices match, so it usually meets the face at many different sites. The work of adhesion is the work to part them, or twice the metal's surface energy if that is less. The contact angle follows from it by the Young–Dupré equation.", "method": "r²SCAN+rVV10 with PAW at 450 eV, in the DFT code. The learned potential PET-MAD searched for the face's reconstruction and the film's placing, and DFT relaxed the lowest that it found, with the ceramic's lower half held and the film's outer layers rigid. There is no dipole correction. Each material's crystal and surface energy, and an insulator's band edges, were calculated once beforehand, and aren't among this design's timed runs.", "check_against_measurements": {"summary": "The work of adhesion was compared with published wetting, mostly read at second hand (Samsonov 1973, Passerone 2006 and 2007, and others). Nearly all is of liquid drops, whose works were divided by 0.78, the median ratio of the liquids' measured tensions to the calculated surface energies. On 18 pairs, changes were 1.21 J/m² off, against 1.36 for predicting none. All 18 were calculated to wet fully, though 13 were measured at over 90°, perhaps on oxidised faces. Each value is then twice the metal's surface energy, whatever the substrate. With one disputed pair, Cu on TiB₂, the method is no better than predicting no change. The height is unchecked. Those pairs are all on TiB₂, ZrB₂ and HfB₂, so the other borides are unchecked, as are films of Sb, Bi and compounds.", "properties": {"work of adhesion": {"bar": "missed, with an error in a change of 1.21 J/m² where at most 0.45 was allowed, and 55% of signs right where 80% were needed", "least_change_taken_as_resolved": "1.3 J/m²"}}}, "warnings": ["The film is perfectly ordered, and none of its elements is let gather at a face. Its contact angle is only formal."], "work_of_adhesion_J_per_m2": 2.32, "work_to_part_J_per_m2": 2.32, "work_to_part_before_sides_relax_J_per_m2": 3.5, "work_to_part_by_PET_MAD_J_per_m2": 1.78, "given_back_as_sides_relax_J_per_m2": {"film": 0.86, "ceramic": 0.32}, "contact_angle_degrees": 72, "metal_surface_energy_J_per_m2": 1.78, "ceramic_surface_energy_mean_of_both_faces_J_per_m2": 3.44, "first_layer_above_highest_ceramic_atom_angstrom": 2.14, "first_layer_to_nearest_ceramic_atom": {"N–B": {"least_angstrom": 2.4, "mean_angstrom": 2.92, "film_atoms": 9, "film_atoms_near_the_least": 2, "near_means_within_angstrom": 0.35}, "N–Nb": {"least_angstrom": 2.21, "mean_angstrom": 2.77, "film_atoms": 9, "film_atoms_near_the_least": 4, "near_means_within_angstrom": 0.35}, "Ti–B": {"least_angstrom": 2.23, "mean_angstrom": 2.75, "film_atoms": 9, "film_atoms_near_the_least": 4, "near_means_within_angstrom": 0.35}, "Ti–Nb": {"least_angstrom": 2.66, "mean_angstrom": 2.86, "film_atoms": 9, "film_atoms_near_the_least": 9, "near_means_within_angstrom": 0.35}}, "in_the_top_angstrom_of_a_cell_of_the_bare_face": "2 B and 2 Nb", "area_angstrom2": 82.4, "film_principal_strains": [0.0506, -0.0237], "angle_as_laid_between_film_shortest_in_plane_bond_and_face_shortest_repeat_degrees": 13.1, "k_mesh": [3, 3, 1], "crystals": ["NbB is indexed in Cmcm, with a = 3.293 Å, b = 8.729 Å, c = 3.163 Å, as DFT relaxed it. It started from the Crystallography Open Database's entry 1511254, which PET-MAD relaxed first."], "structure_relaxed_by_PET_MAD": {"cell_angstrom": [[-2.34, 8.831, 0.0], [-9.33, 0.0, 0.0], [0.0, 0.0, 26.822]], "elements": ["B", "B", "B", "B", "Nb", "Nb", "Nb", "Nb", "Nb", "Nb", "Nb", "Nb", "B", "B", "B", "B", "B", "B", "B", "B", "Nb", "Nb", "Nb", "Nb", "Nb", "Nb", "Nb", "Nb", "B", "B", "B", "B", "B", "B", "B", "B", "Nb", "Nb", "Nb", "Nb", "Nb", "Nb", "Nb", "Nb", "B", "B", "B", "B", "B", "B", "B", "B", "Nb", "Nb", "Nb", "Nb", "Nb", "Nb", "Nb", "Nb", "B", "B", "B", "B", "Ti", "Ti", "Ti", "Ti", "Ti", "Ti", "Ti", "Ti", "Ti", "N", "N", "N", "N", "N", "N", "N", "N", "N", "Ti", "Ti", "Ti", "Ti", "Ti", "Ti", "Ti", "Ti", "Ti", "N", "N", "N", "N", "N", "N", "N", "N", "N", "Ti", "Ti", "Ti", "Ti", "Ti", "Ti", "Ti", "Ti", "Ti", "N", "N", "N", "N", "N", "N", "N", "N", "N", "Ti", "Ti", "Ti", "Ti", "Ti", "Ti", "Ti", "Ti", "Ti", "N", "N", "N", "N", "N", "N", "N", "N", "N"], "positions_angstrom": [[-3.428, 3.938, 5.5], [-8.093, 3.938, 5.5], [-6.93, 8.353, 5.5], [-2.266, 8.353, 5.5], [-9.322, 1.892, 5.596], [-4.657, 1.892, 5.596], [-3.495, 6.308, 5.596], [-8.16, 6.308, 5.596], [-2.296, 0.152, 6.088], [-6.961, 0.152, 6.088], [-5.799, 4.568, 6.088], [-10.464, 4.568, 6.088], [-2.438, 2.542, 6.096], [-7.103, 2.542, 6.096], [-5.941, 6.957, 6.096], [-10.606, 6.957, 6.096], [-3.408, 1.652, 7.583], [-8.073, 1.652, 7.583], [-6.91, 6.068, 7.583], [-2.245, 6.068, 7.583], [-3.527, 4.048, 7.799], [-8.192, 4.048, 7.799], [-7.03, 8.464, 7.799], [-2.365, 8.464, 7.799], [-1.152, 2.288, 8.24], [-5.818, 2.288, 8.24], [-4.655, 6.704, 8.24], [-9.32, 6.704, 8.24], [-2.444, 0.267, 8.431], [-7.109, 0.267, 8.431], [-5.946, 4.683, 8.431], [-1.281, 4.683, 8.431], [-2.223, 3.781, 9.758], [-6.906, 3.771, 9.885], [-5.733, 8.183, 9.841], [-10.386, 8.22, 9.847], [-3.526, 1.749, 10.024], [-8.172, 1.77, 10.054], [-7.015, 6.153, 10.065], [-2.363, 6.196, 9.997], [-1.116, 0.012, 10.41], [-5.79, -0.012, 10.473], [-4.683, 4.384, 10.469], [-9.288, 4.436, 10.439], [-1.25, 2.392, 10.597], [-5.956, 2.395, 10.718], [-4.78, 6.795, 10.63], [-9.455, 6.866, 10.673], [-2.216, 1.497, 11.962], [-6.804, 1.475, 12.111], [-5.759, 5.828, 12.205], [-10.371, 5.99, 12.003], [-2.374, 3.915, 12.017], [-7.009, 3.825, 12.546], [-5.767, 8.219, 12.292], [-10.612, 8.367, 12.334], [-9.532, 2.304, 12.765], [-4.468, 2.065, 12.677], [-3.491, 6.456, 12.542], [-8.15, 6.6, 12.752], [-1.225, 0.168, 12.615], [-5.829, 0.123, 12.766], [-4.705, 4.419, 12.806], [-9.441, 4.663, 12.674], [-5.956, 5.858, 14.656], [-6.928, 8.734, 14.92], [-9.663, 7.666, 15.074], [-12.422, 6.817, 15.179], [-7.624, 11.844, 15.056], [-10.387, 10.517, 15.044], [-13.4, 9.612, 14.791], [-8.96, 4.67, 14.907], [-14.154, 12.648, 14.833], [-9.434, 12.625, 14.884], [-7.866, 6.672, 14.948], [-10.722, 5.752, 15.108], [-4.23, 4.853, 15.095], [-8.661, 9.666, 15.152], [-11.413, 8.657, 15.005], [-5.059, 7.736, 14.874], [-12.28, 11.531, 14.906], [-5.892, 10.692, 14.892], [-4.247, 4.791, 17.133], [-5.048, 7.737, 17.088], [-7.845, 6.692, 17.086], [-10.713, 5.688, 17.138], [-5.799, 10.67, 17.051], [-8.635, 9.678, 17.154], [-11.497, 8.709, 17.123], [-9.443, 12.638, 17.083], [-12.303, 11.603, 17.032], [-6.048, 5.766, 17.051], [-6.835, 8.693, 17.07], [-9.667, 7.692, 17.122], [-12.535, 6.745, 17.136], [-7.614, 11.658, 17.113], [-10.47, 10.655, 17.095], [-13.327, 9.669, 17.017], [-8.902, 4.739, 17.068], [-14.098, 12.6, 17.019], [-6.054, 5.745, 19.21], [-6.835, 8.689, 19.21], [-9.685, 7.708, 19.21], [-12.534, 6.726, 19.21], [-7.615, 11.633, 19.21], [-10.465, 10.652, 19.21], [-13.315, 9.67, 19.21], [-8.904, 4.764, 19.21], [-14.095, 12.614, 19.21], [-9.43, 12.614, 19.21], [-7.87, 6.727, 19.21], [-10.72, 5.745, 19.21], [-4.24, 4.764, 19.21], [-8.65, 9.67, 19.21], [-11.5, 8.689, 19.21], [-5.02, 7.708, 19.21], [-12.28, 11.633, 19.21], [-5.8, 10.652, 19.21], [-4.24, 4.764, 21.322], [-5.02, 7.708, 21.322], [-7.87, 6.726, 21.322], [-10.72, 5.745, 21.322], [-5.8, 10.652, 21.322], [-8.65, 9.67, 21.322], [-11.5, 8.689, 21.322], [-9.43, 12.614, 21.322], [-12.28, 11.633, 21.322], [-6.054, 5.745, 21.322], [-6.835, 8.689, 21.322], [-9.685, 7.708, 21.322], [-12.534, 6.726, 21.322], [-7.615, 11.633, 21.322], [-10.465, 10.652, 21.322], [-13.315, 9.67, 21.322], [-8.904, 4.764, 21.322], [-14.095, 12.614, 21.322]]}, "structure_relaxed_by_DFT": {"cell_angstrom": [[-2.34, 8.831, 0.0], [-9.33, 0.0, 0.0], [0.0, 0.0, 26.822]], "elements": ["B", "B", "B", "B", "Nb", "Nb", "Nb", "Nb", "Nb", "Nb", "Nb", "Nb", "B", "B", "B", "B", "B", "B", "B", "B", "Nb", "Nb", "Nb", "Nb", "Nb", "Nb", "Nb", "Nb", "B", "B", "B", "B", "B", "B", "B", "B", "Nb", "Nb", "Nb", "Nb", "Nb", "Nb", "Nb", "Nb", "B", "B", "B", "B", "B", "B", "B", "B", "Nb", "Nb", "Nb", "Nb", "Nb", "Nb", "Nb", "Nb", "B", "B", "B", "B", "Ti", "Ti", "Ti", "Ti", "Ti", "Ti", "Ti", "Ti", "Ti", "N", "N", "N", "N", "N", "N", "N", "N", "N", "Ti", "Ti", "Ti", "Ti", "Ti", "Ti", "Ti", "Ti", "Ti", "N", "N", "N", "N", "N", "N", "N", "N", "N", "Ti", "Ti", "Ti", "Ti", "Ti", "Ti", "Ti", "Ti", "Ti", "N", "N", "N", "N", "N", "N", "N", "N", "N", "Ti", "Ti", "Ti", "Ti", "Ti", "Ti", "Ti", "Ti", "Ti", "N", "N", "N", "N", "N", "N", "N", "N", "N"], "positions_angstrom": [[-3.428, 3.938, 5.5], [-8.093, 3.938, 5.5], [-6.93, 8.353, 5.5], [-2.266, 8.353, 5.5], [-9.322, 1.892, 5.596], [-4.657, 1.892, 5.596], [-3.495, 6.308, 5.596], [-8.16, 6.308, 5.596], [-2.296, 0.152, 6.088], [-6.961, 0.152, 6.088], [-5.799, 4.568, 6.088], [-10.464, 4.568, 6.088], [-2.438, 2.542, 6.096], [-7.103, 2.542, 6.096], [-5.941, 6.957, 6.096], [-10.606, 6.957, 6.096], [-3.408, 1.652, 7.583], [-8.073, 1.652, 7.583], [-6.91, 6.068, 7.583], [-2.245, 6.068, 7.583], [-3.527, 4.048, 7.799], [-8.192, 4.048, 7.799], [-7.03, 8.464, 7.799], [-2.365, 8.464, 7.799], [-1.152, 2.288, 8.24], [-5.818, 2.288, 8.24], [-4.655, 6.704, 8.24], [-9.32, 6.704, 8.24], [-2.444, 0.267, 8.431], [-7.109, 0.267, 8.431], [-5.946, 4.683, 8.431], [-1.281, 4.683, 8.431], [-2.218, 3.8, 9.75], [-6.907, 3.78, 9.871], [-5.741, 8.2, 9.815], [-10.395, 8.229, 9.83], [-3.534, 1.759, 9.991], [-8.18, 1.782, 10.046], [-7.03, 6.17, 10.035], [-2.368, 6.204, 9.976], [-1.139, 0.034, 10.401], [-5.802, 0.011, 10.46], [-4.691, 4.414, 10.456], [-9.298, 4.452, 10.435], [-1.272, 2.426, 10.591], [-5.963, 2.42, 10.715], [-4.782, 6.815, 10.606], [-9.474, 6.878, 10.668], [-2.239, 1.507, 11.978], [-6.842, 1.506, 12.135], [-5.758, 5.862, 12.18], [-10.405, 6.012, 12.016], [-2.389, 3.944, 12.02], [-7.021, 3.862, 12.472], [-5.811, 8.256, 12.198], [-10.596, 8.384, 12.282], [-9.54, 2.336, 12.738], [-4.499, 2.088, 12.683], [-3.52, 6.536, 12.505], [-8.159, 6.619, 12.726], [-1.242, 0.174, 12.614], [-5.858, 0.142, 12.768], [-4.705, 4.469, 12.804], [-9.453, 4.683, 12.683], [-5.954, 5.877, 14.582], [-6.926, 8.679, 14.919], [-9.699, 7.644, 15.031], [-12.454, 6.748, 15.134], [-7.623, 11.89, 15.034], [-10.391, 10.51, 14.994], [-13.394, 9.582, 14.712], [-8.936, 4.688, 14.891], [-14.144, 12.66, 14.757], [-9.442, 12.612, 14.876], [-7.871, 6.67, 14.914], [-10.722, 5.728, 15.1], [-4.245, 4.828, 15.13], [-8.685, 9.628, 15.129], [-11.434, 8.638, 15.01], [-5.057, 7.724, 14.917], [-12.271, 11.52, 14.897], [-5.9, 10.682, 14.885], [-4.261, 4.766, 17.12], [-5.056, 7.734, 17.057], [-7.849, 6.681, 17.027], [-10.709, 5.649, 17.104], [-5.799, 10.672, 17.004], [-8.616, 9.669, 17.094], [-11.493, 8.702, 17.107], [-9.443, 12.642, 17.056], [-12.318, 11.562, 16.974], [-6.059, 5.755, 17.045], [-6.841, 8.681, 17.045], [-9.683, 7.67, 17.076], [-12.536, 6.726, 17.099], [-7.621, 11.638, 17.084], [-10.472, 10.633, 17.046], [-13.334, 9.649, 16.999], [-8.911, 4.724, 17.042], [-14.1, 12.587, 17.013], [-6.059, 5.731, 19.178], [-6.839, 8.675, 19.178], [-9.689, 7.694, 19.178], [-12.539, 6.712, 19.178], [-7.62, 11.618, 19.178], [-10.47, 10.637, 19.178], [-13.319, 9.656, 19.178], [-8.909, 4.75, 19.178], [-14.1, 12.6, 19.178], [-9.435, 12.6, 19.178], [-7.874, 6.712, 19.178], [-10.724, 5.731, 19.178], [-4.244, 4.75, 19.178], [-8.654, 9.656, 19.178], [-11.504, 8.675, 19.178], [-5.024, 7.694, 19.178], [-12.284, 11.618, 19.178], [-5.804, 10.637, 19.178], [-4.244, 4.75, 21.291], [-5.024, 7.694, 21.291], [-7.874, 6.712, 21.291], [-10.724, 5.731, 21.291], [-5.804, 10.637, 21.291], [-8.654, 9.656, 21.291], [-11.504, 8.675, 21.291], [-9.435, 12.6, 21.291], [-12.284, 11.618, 21.291], [-6.059, 5.731, 21.291], [-6.839, 8.675, 21.291], [-9.689, 7.694, 21.291], [-12.539, 6.712, 21.291], [-7.62, 11.618, 21.291], [-10.47, 10.637, 21.291], [-13.319, 9.656, 21.291], [-8.909, 4.75, 21.291], [-14.1, 12.6, 21.291]]}, "run_times": ["search of a film's placings with PET-MAD (136 atoms): 122 s on 16 vCPUs (AMD EPYC).", "r²SCAN+rVV10 relaxation of a slab, 5 runs (64 to 136 atoms): 35 to 282 s each on 16 vCPUs (AMD EPYC)."]}